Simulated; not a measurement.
{"material": "amorphous Si₀.₉Ta₀.₁O₁.₄₉N₀.₃₇ on GaN", "family": "amorphous insulators on GaN and silicon carbide", "design": {"channel": "GaN", "host": "Si", "guest": "Ta", "share": 0.1, "nitrogen": 0.2}, "what": "one periodic stack of amorphous Si₀.₉Ta₀.₁O₁.₄₉N₀.₃₇ and GaN(0001), with two interfaces", "formula": "Ga120Ta4H18N138O70Si39", "method": "Quenched from the melt with the learned potential PET-MAD, and partly relaxed in r²SCAN with the channel's inner planes held. The barriers use this stack's line-up, HSE06 edges for the channel, and dielectric-dependent PBE0 edges for the vibrating glass. The channel is two mirrored halves, whose backs are capped with hydrogen and face each other across a gap.", "check_against_measurements": {"summary": "Barriers for holes were compared with 18 photoemission values from three groups, mostly of simple oxides on GaN. A change of insulator within one group's values was 0.63 eV off, against 1.03 eV for predicting no change, but among the metal oxides alone it was hardly better than predicting no change. Barriers for electrons failed the same check (1.6 eV off, no better than no change), and oxynitrides, the interface's own dipole and the other properties are unchecked.", "properties": {"barrier for holes": {"bar": "missed, with an error in a change of 0.63 eV, where 0.5 was allowed and predicting no change gives 1.03", "least_change_taken_as_resolved": "0.65 eV"}}, "failed": {"barrier for electrons": "an error in a change of 1.63 eV, against a bar of 0.50 and 1.60 for predicting no change"}}, "known_limit": "Against 12 measured cases on GaN and SiC, ten of this method's conduction edges were within about 0.8 eV, as often high as low. MgO's was about 3 eV too low, and that of an oxide of Al and Ti 1.5 eV too high. So a change in the barrier for electrons between insulators was no better than predicting none.", "caveats": ["By our own rule, a cell is partly crystallised if its cations' strongest Bragg peak is over half a perfect crystal's. Glassy ones have 0.15 to 0.4 of it, and some lie between.", "The hybrid's gaps of these glasses can miss those of real films by about 2 eV either way. Silica's is 9.9 eV against a measured 8.9 (Afanas'ev and Stesmans, 2000), and MgO's barriers on GaN are 2.3 eV for holes and 0.1 for electrons, against a measured 1.2 and 2.8 (Supardan and colleagues, 2019)."], "against_photoemission": "This very pair wasn't compared. In the check's SiO₂ on GaN, the barrier for holes is within 0.1 eV of the median of 2 series of measurements (whose values span 1.2 eV). Nitrogen moves the valence edge, and this design may miss by another amount.", "quench_ps": 13.8, "partly_crystallised": false, "strongest_bragg_peak_of_the_cations": 0.217, "barriers_ev": {"electrons": 3.5, "holes": 0.382}, "r2scan_gap_at_one_k_point_ev": 0.507, "largest_force_left_ev_angstrom": 0.07, "structure_from_learned_potential": {"lattice_angstrom": [[9.567, 5.524, 0.0], [-9.567, 5.524, 0.0], [0.0, 0.0, 47.571]], "sites_fractional": [["Ga", 0.0007, 0.5013, 0.5857], ["Ga", 0.1746, 0.8458, 0.5897], ["Ga", 0.0012, 0.0077, 0.5839], ["Ga", 0.1678, 0.347, 0.5925], ["Ga", 0.3377, 0.6698, 0.5891], ["Ga", 0.339, 0.1731, 0.5876], ["Ga", 0.5072, 0.5055, 0.59], ["Ga", 0.6685, 0.8361, 0.5893], ["Ga", 0.5033, 0.0078, 0.5889], ["Ga", 0.6782, 0.3311, 0.5892], ["Ga", 0.8426, 0.672, 0.5905], ["Ga", 0.8374, 0.1666, 0.5901], ["N", 0.1693, 0.6711, 0.5778], ["N", 0.3371, 0.0055, 0.5746], ["N", 0.1681, 0.1788, 0.5773], ["N", 0.337, 0.5027, 0.5765], ["N", 0.4996, 0.8366, 0.5764], ["N", 0.5111, 0.3395, 0.5774], ["N", 0.6755, 0.6711, 0.5767], ["N", 0.8318, 0.9984, 0.5743], ["N", 0.6732, 0.1642, 0.5744], ["N", 0.837, 0.5042, 0.5757], ["N", 0.0048, 0.8409, 0.5758], ["N", 0.9998, 0.3348, 0.5762], ["Ga", 0.1679, 0.668, 0.535], ["Ga", 0.3341, 0.0004, 0.5344], ["Ga", 0.1677, 0.1697, 0.5349], ["Ga", 0.3336, 0.4998, 0.5354], ["Ga", 0.5002, 0.8343, 0.5352], ["Ga", 0.5024, 0.335, 0.5355], ["Ga", 0.6682, 0.6674, 0.5355], ["Ga", 0.8316, 0.9995, 0.5339], ["Ga", 0.6675, 0.1659, 0.5344], ["Ga", 0.8327, 0.5003, 0.5346], ["Ga", 0.0001, 0.833, 0.5346], ["Ga", 0.9997, 0.332, 0.5349], ["N", 0.0, 0.5, 0.5218], ["N", 0.1667, 0.8333, 0.5218], ["N", 0.0, 0.0, 0.5218], ["N", 0.1667, 0.3333, 0.5218], ["N", 0.3333, 0.6667, 0.5218], ["N", 0.3333, 0.1667, 0.5218], ["N", 0.5, 0.5, 0.5218], ["N", 0.6667, 0.8333, 0.5218], ["N", 0.5, 0.0, 0.5218], ["N", 0.6667, 0.3333, 0.5218], ["N", 0.8333, 0.6667, 0.5218], ["N", 0.8333, 0.1667, 0.5218], ["Ga", 0.0, 0.5, 0.4806], ["Ga", 0.1667, 0.8333, 0.4806], ["Ga", 0.0, 0.0, 0.4806], ["Ga", 0.1667, 0.3333, 0.4806], ["Ga", 0.3333, 0.6667, 0.4806], ["Ga", 0.3333, 0.1667, 0.4806], ["Ga", 0.5, 0.5, 0.4806], ["Ga", 0.6667, 0.8333, 0.4806], ["Ga", 0.5, 0.0, 0.4806], ["Ga", 0.6667, 0.3333, 0.4806], ["Ga", 0.8333, 0.6667, 0.4806], ["Ga", 0.8333, 0.1667, 0.4806], ["N", 0.1667, 0.6667, 0.4672], ["N", 0.3333, 1.0, 0.4672], ["N", 0.1667, 0.1667, 0.4672], ["N", 0.3333, 0.5, 0.4672], ["N", 0.5, 0.8333, 0.4672], ["N", 0.5, 0.3333, 0.4672], ["N", 0.6667, 0.6667, 0.4672], ["N", 0.8333, 1.0, 0.4672], ["N", 0.6667, 0.1667, 0.4672], ["N", 0.8333, 0.5, 0.4672], ["N", 0.0, 0.8333, 0.4672], ["N", 1.0, 0.3333, 0.4672], ["Ga", 0.1667, 0.6667, 0.426], ["Ga", 0.3333, 1.0, 0.426], ["Ga", 0.1667, 0.1667, 0.426], ["Ga", 0.3333, 0.5, 0.426], ["Ga", 0.5, 0.8333, 0.426], ["Ga", 0.5, 0.3333, 0.426], ["Ga", 0.6667, 0.6667, 0.426], ["Ga", 0.8333, 1.0, 0.426], ["Ga", 0.6667, 0.1667, 0.426], ["Ga", 0.8333, 0.5, 0.426], ["Ga", 0.0, 0.8333, 0.426], ["Ga", 1.0, 0.3333, 0.426], ["N", 0.0, 0.5, 0.4126], ["N", 0.1667, 0.8333, 0.4126], ["N", 0.0, 0.0, 0.4126], ["N", 0.1667, 0.3333, 0.4126], ["N", 0.3333, 0.6667, 0.4126], ["N", 0.3333, 0.1667, 0.4126], ["N", 0.5, 0.5, 0.4126], ["N", 0.6667, 0.8333, 0.4126], ["N", 0.5, 0.0, 0.4126], ["N", 0.6667, 0.3333, 0.4126], ["N", 0.8333, 0.6667, 0.4126], ["N", 0.8333, 0.1667, 0.4126], ["Ga", 0.0, 0.5, 0.3714], ["Ga", 0.1667, 0.8333, 0.3714], ["Ga", 0.0, 0.0, 0.3714], ["Ga", 0.1667, 0.3333, 0.3714], ["Ga", 0.3333, 0.6667, 0.3714], ["Ga", 0.3333, 0.1667, 0.3714], ["Ga", 0.5, 0.5, 0.3714], ["Ga", 0.6667, 0.8333, 0.3714], ["Ga", 0.5, 0.0, 0.3714], ["Ga", 0.6667, 0.3333, 0.3714], ["Ga", 0.8333, 0.6667, 0.3714], ["Ga", 0.8333, 0.1667, 0.3714], ["N", 0.1667, 0.6667, 0.358], ["N", 0.3333, 1.0, 0.358], ["N", 0.1667, 0.1667, 0.358], ["N", 0.3333, 0.5, 0.358], ["N", 0.5, 0.8333, 0.358], ["N", 0.5, 0.3333, 0.358], ["N", 0.6667, 0.6667, 0.358], ["N", 0.8333, 1.0, 0.358], ["N", 0.6667, 0.1667, 0.358], ["N", 0.8333, 0.5, 0.358], ["N", 0.0, 0.8333, 0.358], ["N", 1.0, 0.3333, 0.358], ["H", 0.3333, 1.0, 0.3365], ["H", 0.1667, 0.1667, 0.3365], ["H", 0.3333, 0.5, 0.3365], ["H", 0.5, 0.8333, 0.3365], ["H", 0.6667, 0.6667, 0.3365], ["H", 0.6667, 0.1667, 0.3365], ["H", 0.8333, 0.5, 0.3365], ["H", 0.0, 0.8333, 0.3365], ["H", 1.0, 0.3333, 0.3365], ["Ga", 0.0093, 0.4982, 0.0002], ["Ga", 0.1724, 0.8268, 0.999], ["Ga", 0.0043, 0.0032, 0.0032], ["Ga", 0.1696, 0.3314, 0.9992], ["Ga", 0.3302, 0.6817, 0.0003], ["Ga", 0.3463, 0.1635, 0.0021], ["Ga", 0.5002, 0.5057, 0.0004], ["Ga", 0.6752, 0.8384, 0.9995], ["Ga", 0.4877, 0.9995, 0.9964], ["Ga", 0.6699, 0.3389, 0.998], ["Ga", 0.8338, 0.6651, 0.0034], ["Ga", 0.8324, 0.1657, 0.9993], ["N", 0.1608, 0.6625, 0.0165], ["N", 0.3277, 0.9931, 0.0153], ["N", 0.1765, 0.1667, 0.0138], ["N", 0.3321, 0.5075, 0.0113], ["N", 0.508, 0.8415, 0.0119], ["N", 0.5028, 0.3379, 0.0132], ["N", 0.6688, 0.6701, 0.0144], ["N", 0.8395, 0.0047, 0.0146], ["N", 0.6629, 0.1672, 0.0111], ["N", 0.8405, 0.5, 0.0133], ["N", 0.0032, 0.8334, 0.013], ["N", 0.0012, 0.3283, 0.0129], ["Ga", 0.1656, 0.6662, 0.0558], ["Ga", 0.3327, 0.9982, 0.0553], ["Ga", 0.1685, 0.167, 0.0549], ["Ga", 0.3328, 0.5014, 0.0537], ["Ga", 0.5014, 0.8354, 0.0536], ["Ga", 0.5011, 0.3342, 0.0545], ["Ga", 0.6667, 0.6677, 0.0551], ["Ga", 0.8336, 0.0008, 0.0551], ["Ga", 0.6654, 0.1663, 0.0531], ["Ga", 0.8347, 0.4991, 0.0545], ["Ga", 0.0016, 0.8334, 0.0547], ["Ga", 0.9999, 0.3325, 0.0542], ["N", 0.0, 0.5, 0.068], ["N", 0.1667, 0.8333, 0.068], ["N", 0.0, 0.0, 0.068], ["N", 0.1667, 0.3333, 0.068], ["N", 0.3333, 0.6667, 0.068], ["N", 0.3333, 0.1667, 0.068], ["N", 0.5, 0.5, 0.068], ["N", 0.6667, 0.8333, 0.068], ["N", 0.5, 0.0, 0.068], ["N", 0.6667, 0.3333, 0.068], ["N", 0.8333, 0.6667, 0.068], ["N", 0.8333, 0.1667, 0.068], ["Ga", 0.0, 0.5, 0.1092], ["Ga", 0.1667, 0.8333, 0.1092], ["Ga", 0.0, 0.0, 0.1092], ["Ga", 0.1667, 0.3333, 0.1092], ["Ga", 0.3333, 0.6667, 0.1092], ["Ga", 0.3333, 0.1667, 0.1092], ["Ga", 0.5, 0.5, 0.1092], ["Ga", 0.6667, 0.8333, 0.1092], ["Ga", 0.5, 0.0, 0.1092], ["Ga", 0.6667, 0.3333, 0.1092], ["Ga", 0.8333, 0.6667, 0.1092], ["Ga", 0.8333, 0.1667, 0.1092], ["N", 0.1667, 0.6667, 0.1226], ["N", 0.3333, 1.0, 0.1226], ["N", 0.1667, 0.1667, 0.1226], ["N", 0.3333, 0.5, 0.1226], ["N", 0.5, 0.8333, 0.1226], ["N", 0.5, 0.3333, 0.1226], ["N", 0.6667, 0.6667, 0.1226], ["N", 0.8333, 1.0, 0.1226], ["N", 0.6667, 0.1667, 0.1226], ["N", 0.8333, 0.5, 0.1226], ["N", 0.0, 0.8333, 0.1226], ["N", 1.0, 0.3333, 0.1226], ["Ga", 0.1667, 0.6667, 0.1638], ["Ga", 0.3333, 1.0, 0.1638], ["Ga", 0.1667, 0.1667, 0.1638], ["Ga", 0.3333, 0.5, 0.1638], ["Ga", 0.5, 0.8333, 0.1638], ["Ga", 0.5, 0.3333, 0.1638], ["Ga", 0.6667, 0.6667, 0.1638], ["Ga", 0.8333, 1.0, 0.1638], ["Ga", 0.6667, 0.1667, 0.1638], ["Ga", 0.8333, 0.5, 0.1638], ["Ga", 0.0, 0.8333, 0.1638], ["Ga", 1.0, 0.3333, 0.1638], ["N", 0.0, 0.5, 0.1772], ["N", 0.1667, 0.8333, 0.1772], ["N", 0.0, 0.0, 0.1772], ["N", 0.1667, 0.3333, 0.1772], ["N", 0.3333, 0.6667, 0.1772], ["N", 0.3333, 0.1667, 0.1772], ["N", 0.5, 0.5, 0.1772], ["N", 0.6667, 0.8333, 0.1772], ["N", 0.5, 0.0, 0.1772], ["N", 0.6667, 0.3333, 0.1772], ["N", 0.8333, 0.6667, 0.1772], ["N", 0.8333, 0.1667, 0.1772], ["Ga", 0.0, 0.5, 0.2184], ["Ga", 0.1667, 0.8333, 0.2184], ["Ga", 0.0, 0.0, 0.2184], ["Ga", 0.1667, 0.3333, 0.2184], ["Ga", 0.3333, 0.6667, 0.2184], ["Ga", 0.3333, 0.1667, 0.2184], ["Ga", 0.5, 0.5, 0.2184], ["Ga", 0.6667, 0.8333, 0.2184], ["Ga", 0.5, 0.0, 0.2184], ["Ga", 0.6667, 0.3333, 0.2184], ["Ga", 0.8333, 0.6667, 0.2184], ["Ga", 0.8333, 0.1667, 0.2184], ["N", 0.1667, 0.6667, 0.2318], ["N", 0.3333, 1.0, 0.2318], ["N", 0.1667, 0.1667, 0.2318], ["N", 0.3333, 0.5, 0.2318], ["N", 0.5, 0.8333, 0.2318], ["N", 0.5, 0.3333, 0.2318], ["N", 0.6667, 0.6667, 0.2318], ["N", 0.8333, 1.0, 0.2318], ["N", 0.6667, 0.1667, 0.2318], ["N", 0.8333, 0.5, 0.2318], ["N", 0.0, 0.8333, 0.2318], ["N", 1.0, 0.3333, 0.2318], ["H", 0.3333, 1.0, 0.2533], ["H", 0.1667, 0.1667, 0.2533], ["H", 0.3333, 0.5, 0.2533], ["H", 0.5, 0.8333, 0.2533], ["H", 0.6667, 0.6667, 0.2533], ["H", 0.6667, 0.1667, 0.2533], ["H", 0.8333, 0.5, 0.2533], ["H", 0.0, 0.8333, 0.2533], ["H", 1.0, 0.3333, 0.2533], ["O", 0.2551, 0.8866, 0.7283], ["N", 0.0292, 0.9742, 0.8248], ["Si", 0.6973, 0.8733, 0.891], ["Si", 0.2005, 0.3673, 0.8144], ["N", 0.754, 0.354, 0.738], ["O", 0.5127, 0.0598, 0.6256], ["Si", 0.8456, 0.2757, 0.7356], ["N", 0.8173, 0.8546, 0.8697], ["N", 0.1904, 0.0445, 0.7623], ["O", 0.4468, 0.1172, 0.9689], ["O", 0.2597, 0.1156, 0.9369], ["O", 0.8417, 0.2349, 0.8335], ["Si", 0.5846, 0.6623, 0.754], ["Si", 0.1195, 0.3928, 0.7593], ["O", 0.9668, 0.4921, 0.858], ["N", 0.8016, 0.0194, 0.9109], ["O", 0.572, 0.9564, 0.9401], ["O", 0.5405, 0.3835, 0.8107], ["Si", 0.202, 0.5501, 0.6477], ["N", 0.5457, 0.0055, 0.8311], ["Si", 0.7372, 0.0035, 0.9447], ["Si", 0.3994, 0.6434, 0.6999], ["O", 0.0008, 0.7794, 0.7348], ["O", 0.7986, 0.5862, 0.7067], ["Si", 0.9427, 0.8218, 0.8829], ["O", 0.0957, 0.521, 0.9645], ["Si", 0.1363, 0.1477, 0.9437], ["N", 0.6464, 0.8355, 0.629], ["O", 0.3154, 0.4796, 0.8888], ["O", 0.9454, 0.8347, 0.9167], ["Si", 0.6655, 0.9851, 0.7576], ["O", 0.4139, 0.7934, 0.7082], ["Si", 0.9711, 0.3486, 0.8547], ["Si", 0.0069, 0.952, 0.6809], ["O", 0.3783, 0.9754, 0.9176], ["O", 0.4936, 0.077, 0.7124], ["O", 0.5111, 0.6796, 0.6744], ["N", 0.3993, 0.3351, 0.7606], ["O", 0.4997, 0.9349, 0.7545], ["Si", 0.9642, 0.8268, 0.9492], ["O", 0.09, 0.0291, 0.6523], ["O", 0.7479, 0.306, 0.6231], ["Si", 0.3205, 0.5363, 0.8563], ["O", 0.3414, 0.6888, 0.8456], ["O", 0.0219, 0.6029, 0.912], ["O", 0.8935, 0.1169, 0.6239], ["O", 0.9536, 0.322, 0.7627], ["Si", 0.2252, 0.203, 0.7677], ["Si", 0.4122, 0.9182, 0.7264], ["N", 0.6654, 0.5552, 0.7569], ["N", 0.3259, 0.7123, 0.9205], ["O", 0.0046, 0.7795, 0.6762], ["O", 0.3045, 0.7988, 0.9731], ["O", 0.1482, 0.4173, 0.6271], ["O", 0.9795, 0.1185, 0.8636], ["O", 0.1846, 0.2288, 0.8001], ["O", 0.7292, 0.8747, 0.9626], ["N", 0.1753, 0.8693, 0.6287], ["Si", 0.9031, 0.9768, 0.8436], ["O", 0.822, 0.686, 0.9616], ["O", 0.1036, 0.0015, 0.708], ["O", 0.5767, 0.2652, 0.6642], ["O", 0.8236, 0.1504, 0.9609], ["Si", 0.0953, 0.4899, 0.7066], ["N", 0.3421, 0.1438, 0.8403], ["O", 0.6639, 0.833, 0.7532], ["O", 0.0166, 0.9918, 0.961], ["O", 0.7184, 0.0722, 0.7865], ["Si", 0.5153, 0.6802, 0.641], ["Si", 0.9493, 0.1509, 0.8957], ["O", 0.3162, 0.049, 0.6722], ["O", 0.7605, 0.1018, 0.734], ["O", 0.5594, 0.3905, 0.7137], ["Si", 0.6005, 0.3195, 0.89], ["O", 0.1089, 0.9371, 0.8747], ["Ta", 0.5139, 0.5505, 0.893], ["O", 0.0925, 0.8024, 0.9582], ["O", 0.5349, 0.5285, 0.9627], ["N", 0.5236, 0.3954, 0.8705], ["N", 0.5471, 0.8869, 0.8835], ["O", 0.896, 0.6654, 0.6268], ["N", 0.4578, 0.573, 0.7259], ["O", 0.7021, 0.4143, 0.9625], ["O", 0.6494, 0.5223, 0.9165], ["O", 0.3558, 0.668, 0.6311], ["O", 0.6989, 0.1116, 0.6641], ["Si", 0.1638, 0.0211, 0.845], ["O", 0.5167, 0.2475, 0.9187], ["Si", 0.7116, 0.4709, 0.7316], ["Ta", 0.7747, 0.9987, 0.6521], ["O", 0.1767, 0.2782, 0.9631], ["Si", 0.04, 0.7268, 0.644], ["Si", 0.4473, 0.8545, 0.8538], ["O", 0.8966, 0.666, 0.8735], ["Si", 0.4546, 0.8778, 0.9153], ["N", 0.2334, 0.5375, 0.6828], ["Si", 0.4422, 0.333, 0.8392], ["Si", 0.5313, 0.4571, 0.7814], ["Si", 0.2333, 0.0306, 0.6431], ["Si", 0.9149, 0.5388, 0.8857], ["O", 0.1756, 0.5203, 0.7366], ["O", 0.5096, 0.5449, 0.6274], ["O", 0.7672, 0.4032, 0.8935], ["O", 0.5076, 0.595, 0.7845], ["Si", 0.4045, 0.1111, 0.9355], ["O", 0.5715, 0.189, 0.8691], ["O", 0.3228, 0.1684, 0.625], ["O", 0.0469, 0.604, 0.7019], ["N", 0.14, 0.4076, 0.8431], ["O", 0.3388, 0.9158, 0.8598], ["O", 0.7708, 0.9704, 0.8278], ["Ta", 0.4496, 0.1972, 0.6938], ["Si", 0.9631, 0.6837, 0.7074], ["Si", 0.4534, 0.0742, 0.8491], ["O", 0.3265, 0.2755, 0.7033], ["O", 0.6228, 0.732, 0.9098], ["Si", 0.6699, 0.5293, 0.9499], ["O", 0.5143, 0.6268, 0.8587], ["N", 0.8537, 0.941, 0.6795], ["Si", 0.6344, 0.1852, 0.6439], ["O", 0.0889, 0.6071, 0.6445], ["O", 0.9502, 0.2941, 0.8878], ["O", 0.9592, 0.3346, 0.7077], ["O", 0.1513, 0.273, 0.7479], ["O", 0.0783, 0.1688, 0.9146], ["Si", 0.1415, 0.9377, 0.7364], ["Ta", 0.1689, 0.6763, 0.9406], ["Si", 0.7202, 0.0811, 0.8206], ["O", 0.3539, 0.4205, 0.8323], ["O", 0.2014, 0.4618, 0.7883], ["Si", 0.4201, 0.3977, 0.7267]]}, "structure_after_r2scan": {"lattice_angstrom": [[9.567, 5.524, 0.0], [-9.567, 5.524, 0.0], [0.0, 0.0, 47.571]], "sites_fractional": [["Ga", 0.9987, 0.5001, 0.5877], ["Ga", 0.1719, 0.8432, 0.5904], ["Ga", 0.9981, 0.0058, 0.5851], ["Ga", 0.165, 0.3447, 0.5925], ["Ga", 0.3342, 0.6685, 0.5895], ["Ga", 0.3352, 0.1704, 0.5883], ["Ga", 0.5033, 0.5039, 0.5906], ["Ga", 0.6641, 0.8337, 0.59], ["Ga", 0.5012, 0.0065, 0.5896], ["Ga", 0.6752, 0.3302, 0.5901], ["Ga", 0.8388, 0.6698, 0.5902], ["Ga", 0.8349, 0.1642, 0.5902], ["N", 0.1663, 0.6691, 0.5777], ["N", 0.3347, 0.0037, 0.575], ["N", 0.1651, 0.1766, 0.5772], ["N", 0.3341, 0.5019, 0.5765], ["N", 0.4964, 0.8354, 0.5764], ["N", 0.5074, 0.3376, 0.5778], ["N", 0.6717, 0.6692, 0.5768], ["N", 0.8286, 0.9958, 0.5745], ["N", 0.6711, 0.164, 0.5748], ["N", 0.835, 0.5018, 0.576], ["N", 0.0026, 0.8397, 0.5759], ["N", 0.9969, 0.3337, 0.5764], ["Ga", 0.1672, 0.6675, 0.5354], ["Ga", 0.3339, 0.0001, 0.5348], ["Ga", 0.1671, 0.1693, 0.5352], ["Ga", 0.3333, 0.4999, 0.5356], ["Ga", 0.4996, 0.8342, 0.5354], ["Ga", 0.502, 0.3348, 0.5359], ["Ga", 0.6676, 0.6673, 0.5357], ["Ga", 0.8314, 0.9991, 0.5342], ["Ga", 0.6672, 0.1659, 0.5348], ["Ga", 0.8329, 0.4999, 0.535], ["Ga", 0.0001, 0.8334, 0.5349], ["Ga", 0.9993, 0.3325, 0.5352], ["N", 0.0, 0.5, 0.5218], ["N", 0.1667, 0.8333, 0.5218], ["N", 0.0, 0.0, 0.5218], ["N", 0.1667, 0.3333, 0.5218], ["N", 0.3333, 0.6667, 0.5218], ["N", 0.3333, 0.1667, 0.5218], ["N", 0.5, 0.5, 0.5218], ["N", 0.6667, 0.8333, 0.5218], ["N", 0.5, 0.0, 0.5218], ["N", 0.6667, 0.3333, 0.5218], ["N", 0.8333, 0.6667, 0.5218], ["N", 0.8333, 0.1667, 0.5218], ["Ga", 0.0, 0.5, 0.4806], ["Ga", 0.1667, 0.8333, 0.4806], ["Ga", 0.0, 0.0, 0.4806], ["Ga", 0.1667, 0.3333, 0.4806], ["Ga", 0.3333, 0.6667, 0.4806], ["Ga", 0.3333, 0.1667, 0.4806], ["Ga", 0.5, 0.5, 0.4806], ["Ga", 0.6667, 0.8333, 0.4806], ["Ga", 0.5, 0.0, 0.4806], ["Ga", 0.6667, 0.3333, 0.4806], ["Ga", 0.8333, 0.6667, 0.4806], ["Ga", 0.8333, 0.1667, 0.4806], ["N", 0.1667, 0.6667, 0.4672], ["N", 0.3333, 1.0, 0.4672], ["N", 0.1667, 0.1667, 0.4672], ["N", 0.3333, 0.5, 0.4672], ["N", 0.5, 0.8333, 0.4672], ["N", 0.5, 0.3333, 0.4672], ["N", 0.6667, 0.6667, 0.4672], ["N", 0.8333, 1.0, 0.4672], ["N", 0.6667, 0.1667, 0.4672], ["N", 0.8333, 0.5, 0.4672], ["N", 0.0, 0.8333, 0.4672], ["N", 1.0, 0.3333, 0.4672], ["Ga", 0.1667, 0.6667, 0.426], ["Ga", 0.3333, 1.0, 0.426], ["Ga", 0.1667, 0.1667, 0.426], ["Ga", 0.3333, 0.5, 0.426], ["Ga", 0.5, 0.8333, 0.426], ["Ga", 0.5, 0.3333, 0.426], ["Ga", 0.6667, 0.6667, 0.426], ["Ga", 0.8333, 1.0, 0.426], ["Ga", 0.6667, 0.1667, 0.426], ["Ga", 0.8333, 0.5, 0.426], ["Ga", 0.0, 0.8333, 0.426], ["Ga", 1.0, 0.3333, 0.426], ["N", 0.0, 0.5, 0.4126], ["N", 0.1667, 0.8333, 0.4126], ["N", 0.0, 0.0, 0.4126], ["N", 0.1667, 0.3333, 0.4126], ["N", 0.3333, 0.6667, 0.4126], ["N", 0.3333, 0.1667, 0.4126], ["N", 0.5, 0.5, 0.4126], ["N", 0.6667, 0.8333, 0.4126], ["N", 0.5, 0.0, 0.4126], ["N", 0.6667, 0.3333, 0.4126], ["N", 0.8333, 0.6667, 0.4126], ["N", 0.8333, 0.1667, 0.4126], ["Ga", 0.0, 0.5, 0.3714], ["Ga", 0.1667, 0.8333, 0.3714], ["Ga", 0.0, 0.0, 0.3714], ["Ga", 0.1667, 0.3333, 0.3714], ["Ga", 0.3333, 0.6667, 0.3714], ["Ga", 0.3333, 0.1667, 0.3714], ["Ga", 0.5, 0.5, 0.3714], ["Ga", 0.6667, 0.8333, 0.3714], ["Ga", 0.5, 0.0, 0.3714], ["Ga", 0.6667, 0.3333, 0.3714], ["Ga", 0.8333, 0.6667, 0.3714], ["Ga", 0.8333, 0.1667, 0.3714], ["N", 0.1667, 0.6667, 0.358], ["N", 0.3333, 1.0, 0.358], ["N", 0.1667, 0.1667, 0.358], ["N", 0.3333, 0.5, 0.358], ["N", 0.5, 0.8333, 0.358], ["N", 0.5, 0.3333, 0.358], ["N", 0.6667, 0.6667, 0.358], ["N", 0.8333, 1.0, 0.358], ["N", 0.6667, 0.1667, 0.358], ["N", 0.8333, 0.5, 0.358], ["N", 0.0, 0.8333, 0.358], ["N", 1.0, 0.3333, 0.358], ["H", 0.3333, 1.0, 0.3365], ["H", 0.1667, 0.1667, 0.3365], ["H", 0.3333, 0.5, 0.3365], ["H", 0.5, 0.8333, 0.3365], ["H", 0.6667, 0.6667, 0.3365], ["H", 0.6667, 0.1667, 0.3365], ["H", 0.8333, 0.5, 0.3365], ["H", 0.0, 0.8333, 0.3365], ["H", 1.0, 0.3333, 0.3365], ["Ga", 0.0064, 0.4956, 0.0004], ["Ga", 0.1695, 0.8237, 0.9991], ["Ga", 0.0018, 0.0005, 0.0028], ["Ga", 0.1664, 0.3278, 0.9988], ["Ga", 0.3267, 0.6783, 0.0001], ["Ga", 0.3427, 0.1604, 0.0014], ["Ga", 0.4971, 0.5023, 0.0007], ["Ga", 0.6714, 0.8349, 0.9999], ["Ga", 0.4802, 0.9927, 0.9957], ["Ga", 0.6659, 0.3358, 0.9982], ["Ga", 0.8304, 0.662, 0.003], ["Ga", 0.8279, 0.1615, 0.9992], ["N", 0.158, 0.6596, 0.0168], ["N", 0.3248, 0.9907, 0.0155], ["N", 0.1733, 0.1636, 0.0138], ["N", 0.3286, 0.5041, 0.0113], ["N", 0.5047, 0.8379, 0.0122], ["N", 0.4994, 0.3346, 0.0135], ["N", 0.6664, 0.6671, 0.0146], ["N", 0.8371, 0.0017, 0.0146], ["N", 0.6584, 0.1634, 0.0108], ["N", 0.8378, 0.4977, 0.0133], ["N", 0.0001, 0.8306, 0.013], ["N", 0.9981, 0.3249, 0.0127], ["Ga", 0.1655, 0.6662, 0.0559], ["Ga", 0.3325, 0.9982, 0.0552], ["Ga", 0.1683, 0.1666, 0.0547], ["Ga", 0.3321, 0.501, 0.0535], ["Ga", 0.5009, 0.8351, 0.0535], ["Ga", 0.5003, 0.3335, 0.0544], ["Ga", 0.6664, 0.6674, 0.055], ["Ga", 0.8335, 0.0006, 0.0549], ["Ga", 0.6644, 0.1656, 0.0528], ["Ga", 0.8345, 0.4991, 0.0544], ["Ga", 0.0012, 0.833, 0.0544], ["Ga", 0.9996, 0.332, 0.054], ["N", 0.0, 0.5, 0.068], ["N", 0.1667, 0.8333, 0.068], ["N", 0.0, 0.0, 0.068], ["N", 0.1667, 0.3333, 0.068], ["N", 0.3333, 0.6667, 0.068], ["N", 0.3333, 0.1667, 0.068], ["N", 0.5, 0.5, 0.068], ["N", 0.6667, 0.8333, 0.068], ["N", 0.5, 0.0, 0.068], ["N", 0.6667, 0.3333, 0.068], ["N", 0.8333, 0.6667, 0.068], ["N", 0.8333, 0.1667, 0.068], ["Ga", 0.0, 0.5, 0.1092], ["Ga", 0.1667, 0.8333, 0.1092], ["Ga", 0.0, 0.0, 0.1092], ["Ga", 0.1667, 0.3333, 0.1092], ["Ga", 0.3333, 0.6667, 0.1092], ["Ga", 0.3333, 0.1667, 0.1092], ["Ga", 0.5, 0.5, 0.1092], ["Ga", 0.6667, 0.8333, 0.1092], ["Ga", 0.5, 0.0, 0.1092], ["Ga", 0.6667, 0.3333, 0.1092], ["Ga", 0.8333, 0.6667, 0.1092], ["Ga", 0.8333, 0.1667, 0.1092], ["N", 0.1667, 0.6667, 0.1226], ["N", 0.3333, 1.0, 0.1226], ["N", 0.1667, 0.1667, 0.1226], ["N", 0.3333, 0.5, 0.1226], ["N", 0.5, 0.8333, 0.1226], ["N", 0.5, 0.3333, 0.1226], ["N", 0.6667, 0.6667, 0.1226], ["N", 0.8333, 1.0, 0.1226], ["N", 0.6667, 0.1667, 0.1226], ["N", 0.8333, 0.5, 0.1226], ["N", 0.0, 0.8333, 0.1226], ["N", 1.0, 0.3333, 0.1226], ["Ga", 0.1667, 0.6667, 0.1638], ["Ga", 0.3333, 1.0, 0.1638], ["Ga", 0.1667, 0.1667, 0.1638], ["Ga", 0.3333, 0.5, 0.1638], ["Ga", 0.5, 0.8333, 0.1638], ["Ga", 0.5, 0.3333, 0.1638], ["Ga", 0.6667, 0.6667, 0.1638], ["Ga", 0.8333, 1.0, 0.1638], ["Ga", 0.6667, 0.1667, 0.1638], ["Ga", 0.8333, 0.5, 0.1638], ["Ga", 0.0, 0.8333, 0.1638], ["Ga", 1.0, 0.3333, 0.1638], ["N", 0.0, 0.5, 0.1772], ["N", 0.1667, 0.8333, 0.1772], ["N", 0.0, 0.0, 0.1772], ["N", 0.1667, 0.3333, 0.1772], ["N", 0.3333, 0.6667, 0.1772], ["N", 0.3333, 0.1667, 0.1772], ["N", 0.5, 0.5, 0.1772], ["N", 0.6667, 0.8333, 0.1772], ["N", 0.5, 0.0, 0.1772], ["N", 0.6667, 0.3333, 0.1772], ["N", 0.8333, 0.6667, 0.1772], ["N", 0.8333, 0.1667, 0.1772], ["Ga", 0.0, 0.5, 0.2184], ["Ga", 0.1667, 0.8333, 0.2184], ["Ga", 0.0, 0.0, 0.2184], ["Ga", 0.1667, 0.3333, 0.2184], ["Ga", 0.3333, 0.6667, 0.2184], ["Ga", 0.3333, 0.1667, 0.2184], ["Ga", 0.5, 0.5, 0.2184], ["Ga", 0.6667, 0.8333, 0.2184], ["Ga", 0.5, 0.0, 0.2184], ["Ga", 0.6667, 0.3333, 0.2184], ["Ga", 0.8333, 0.6667, 0.2184], ["Ga", 0.8333, 0.1667, 0.2184], ["N", 0.1667, 0.6667, 0.2318], ["N", 0.3333, 1.0, 0.2318], ["N", 0.1667, 0.1667, 0.2318], ["N", 0.3333, 0.5, 0.2318], ["N", 0.5, 0.8333, 0.2318], ["N", 0.5, 0.3333, 0.2318], ["N", 0.6667, 0.6667, 0.2318], ["N", 0.8333, 1.0, 0.2318], ["N", 0.6667, 0.1667, 0.2318], ["N", 0.8333, 0.5, 0.2318], ["N", 0.0, 0.8333, 0.2318], ["N", 1.0, 0.3333, 0.2318], ["H", 0.3333, 1.0, 0.2533], ["H", 0.1667, 0.1667, 0.2533], ["H", 0.3333, 0.5, 0.2533], ["H", 0.5, 0.8333, 0.2533], ["H", 0.6667, 0.6667, 0.2533], ["H", 0.6667, 0.1667, 0.2533], ["H", 0.8333, 0.5, 0.2533], ["H", 0.0, 0.8333, 0.2533], ["H", 1.0, 0.3333, 0.2533], ["O", 0.2303, 0.8676, 0.7292], ["N", 0.0142, 0.9598, 0.825], ["Si", 0.6849, 0.8595, 0.8914], ["Si", 0.1836, 0.3538, 0.8145], ["N", 0.7258, 0.3377, 0.7354], ["O", 0.5099, 0.0547, 0.6263], ["Si", 0.8201, 0.2615, 0.7343], ["N", 0.8043, 0.8409, 0.87], ["N", 0.166, 0.0284, 0.7626], ["O", 0.4305, 0.1123, 0.9685], ["O", 0.2496, 0.1094, 0.9339], ["O", 0.8257, 0.2194, 0.8327], ["Si", 0.5612, 0.6481, 0.7536], ["Si", 0.0922, 0.3755, 0.7593], ["O", 0.9519, 0.4782, 0.8571], ["N", 0.7904, 0.007, 0.9111], ["O", 0.5641, 0.9519, 0.941], ["O", 0.5222, 0.3725, 0.8099], ["Si", 0.189, 0.5411, 0.6474], ["N", 0.5304, 0.9892, 0.8314], ["Si", 0.7292, 0.996, 0.9448], ["Si", 0.3799, 0.6338, 0.7], ["O", 0.9772, 0.7641, 0.7344], ["O", 0.7781, 0.575, 0.7053], ["Si", 0.9333, 0.813, 0.8827], ["O", 0.0932, 0.5197, 0.9652], ["Si", 0.1288, 0.142, 0.9427], ["N", 0.6343, 0.8304, 0.6293], ["O", 0.305, 0.4694, 0.8891], ["O", 0.9369, 0.8262, 0.9166], ["Si", 0.6432, 0.9709, 0.7572], ["O", 0.3938, 0.7833, 0.7083], ["Si", 0.953, 0.333, 0.854], ["Si", 0.9909, 0.9411, 0.6805], ["O", 0.361, 0.957, 0.9194], ["O", 0.4692, 0.0636, 0.7139], ["O", 0.4939, 0.6726, 0.6747], ["N", 0.3781, 0.32, 0.76], ["O", 0.4765, 0.9202, 0.7553], ["Si", 0.9577, 0.8205, 0.9489], ["O", 0.0756, 0.0177, 0.6519], ["O", 0.7379, 0.3063, 0.6245], ["Si", 0.3014, 0.5193, 0.8565], ["O", 0.3266, 0.675, 0.8473], ["O", 0.0165, 0.5899, 0.9114], ["O", 0.8852, 0.1116, 0.6242], ["O", 0.9261, 0.3073, 0.7616], ["Si", 0.2044, 0.1882, 0.7677], ["Si", 0.3885, 0.9038, 0.7273], ["N", 0.6431, 0.5428, 0.7561], ["N", 0.3213, 0.7013, 0.9223], ["O", 0.989, 0.7692, 0.6758], ["O", 0.3019, 0.7982, 0.9736], ["O", 0.1408, 0.4082, 0.6271], ["O", 0.9632, 0.104, 0.8635], ["O", 0.1722, 0.2167, 0.8006], ["O", 0.7215, 0.8683, 0.963], ["N", 0.1676, 0.8613, 0.6295], ["Si", 0.8873, 0.9616, 0.8435], ["O", 0.815, 0.6805, 0.9616], ["O", 0.0836, 0.9873, 0.7079], ["O", 0.5623, 0.2567, 0.6652], ["O", 0.8182, 0.1427, 0.9611], ["Si", 0.0736, 0.4761, 0.7063], ["N", 0.3293, 0.1318, 0.8404], ["O", 0.6405, 0.8186, 0.7525], ["O", 0.012, 0.9864, 0.9607], ["O", 0.7006, 0.0558, 0.7861], ["Si", 0.5038, 0.6752, 0.6414], ["Si", 0.9342, 0.1394, 0.8952], ["O", 0.3024, 0.0411, 0.673], ["O", 0.7345, 0.0873, 0.7332], ["O", 0.5368, 0.3853, 0.7127], ["Si", 0.5915, 0.3089, 0.8889], ["O", 0.0996, 0.9307, 0.875], ["Ta", 0.5038, 0.5422, 0.8923], ["O", 0.0845, 0.7946, 0.9583], ["O", 0.5286, 0.524, 0.9631], ["N", 0.5101, 0.3828, 0.8704], ["N", 0.5351, 0.8753, 0.8843], ["O", 0.885, 0.6625, 0.6267], ["N", 0.4322, 0.5597, 0.7259], ["O", 0.6936, 0.4091, 0.9627], ["O", 0.6373, 0.5107, 0.9164], ["O", 0.3436, 0.6617, 0.6312], ["O", 0.6941, 0.1127, 0.6655], ["Si", 0.1506, 0.0091, 0.8445], ["O", 0.5123, 0.2313, 0.9178], ["Si", 0.6897, 0.4606, 0.7304], ["Ta", 0.7628, 0.9953, 0.6523], ["O", 0.1769, 0.2704, 0.9633], ["Si", 0.0282, 0.7188, 0.6438], ["Si", 0.4338, 0.842, 0.8547], ["O", 0.8934, 0.6589, 0.8737], ["Si", 0.4463, 0.8677, 0.9162], ["N", 0.2147, 0.5281, 0.6826], ["Si", 0.4285, 0.3218, 0.8389], ["Si", 0.5102, 0.4435, 0.7807], ["Si", 0.2221, 0.0227, 0.6438], ["Si", 0.9069, 0.5285, 0.8851], ["O", 0.1506, 0.5038, 0.7365], ["O", 0.4996, 0.5405, 0.6278], ["O", 0.7578, 0.3963, 0.8937], ["O", 0.4844, 0.5802, 0.7841], ["Si", 0.3925, 0.1015, 0.9347], ["O", 0.5644, 0.1807, 0.8675], ["O", 0.3113, 0.1593, 0.6254], ["O", 0.0267, 0.5912, 0.701], ["N", 0.1239, 0.3913, 0.8437], ["O", 0.329, 0.9069, 0.8613], ["O", 0.7547, 0.9547, 0.8278], ["Ta", 0.4355, 0.1898, 0.695], ["Si", 0.9427, 0.6707, 0.7068], ["Si", 0.4411, 0.0624, 0.8488], ["O", 0.3027, 0.2587, 0.7036], ["O", 0.612, 0.7206, 0.911], ["Si", 0.6612, 0.523, 0.9495], ["O", 0.5088, 0.6197, 0.8586], ["N", 0.8379, 0.9319, 0.6789], ["Si", 0.6264, 0.1827, 0.6452], ["O", 0.072, 0.5934, 0.6419], ["O", 0.9301, 0.2797, 0.8872], ["O", 0.9371, 0.3209, 0.7067], ["O", 0.1264, 0.2566, 0.7485], ["O", 0.0645, 0.1666, 0.9149], ["Si", 0.1184, 0.9221, 0.7367], ["Ta", 0.1622, 0.6709, 0.9401], ["Si", 0.7035, 0.0641, 0.8202], ["O", 0.3386, 0.4101, 0.8328], ["O", 0.1716, 0.4424, 0.7887], ["Si", 0.3943, 0.3844, 0.7264]]}, "definitions": "The barrier for holes is the channel's valence edge less the insulator's, and that for electrons is the insulator's conduction edge less the channel's. By our own rule, the glass's valence edge passes over one filled level for every 20 anions, which in oxides usually puts it 0.2 to 0.7 eV under the highest, and with nitrogen can put it further. Its conduction edge passes over up to as many empty levels that are spread over fewer than ten atoms.", "run_times": ["r²SCAN and HSE06 on the channel's crystal (4 atoms): 11 s on 16 vCPUs (Intel Xeon).", "melt, quench and vibrations of the glass with PET-MAD, 6 runs (115 atoms): 1,166 to 3,035 s each on 4 vCPUs (AMD EPYC, Intel Xeon).", "r²SCAN relaxation of the glass in the DFT code, 6 runs (115 atoms): 168 to 322 s each on 16 vCPUs (Intel Xeon).", "levels of the glass in the DFT code, once with HSE06 and twice with dielectric-dependent PBE0, 6 runs (115 atoms): 246 to 887 s each on 16 vCPUs (Intel Xeon).", "melt and quench of the insulator on the channel with PET-MAD, 10 runs (299 atoms): 1,295 to 3,279 s each on 16 vCPUs (AMD EPYC).", "r²SCAN relaxation of the stack in the DFT code, 10 runs (389 atoms): 381 to 1,177 s each on 16 vCPUs (Intel Xeon)."]}